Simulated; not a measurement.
{"formula": "YMg4Ga2", "space_group": "Cmmm", "property": "plasma frequency and Fermi velocity", "method": {"name": "r²SCAN", "program": "The DFT code and BoltzTraP2 26.3.1", "known_error": "In our tests on 28 metals, its plasma frequencies missed the measured ones by 13% in the median and were mostly too high, most of all in the magnets Fe and FeSn, at 1.7 and 2.6 times the measured."}, "notes": ["BoltzTraP2 interpolated the bands from 616 irreducible k-points. The sums over the Fermi surface are at 300 K, without spin–orbit coupling. The plasma frequency is Drude's, unscreened. All electrons are taken to have one mean free path λ, which isn't calculated. Correlations that make electrons heavier are left out."], "values": {"plasma_frequency_eV": 5.23, "rms_fermi_velocity_1e5_m_per_s": 7.79, "resistivity_times_mean_free_path_1e-16_ohm_m2": 14.8, "lowest_plasma_frequency_eV": 5.03, "highest_plasma_frequency_eV": 5.37, "resistivity_times_mean_free_path_along_best_axis_1e-16_ohm_m2": 14.1, "resistivity_times_mean_free_path_along_worst_axis_1e-16_ohm_m2": 16.3}, "structure": {"cell": {"a": 4.315, "b": 16.396, "c": 4.271}, "sites": [["Y", "2a", 0, 0, 0], ["Mg", "4i", 0, 0.3218, 0], ["Mg", "4j", 0, 0.1758, 0.5], ["Ga", "4j", 0, 0.4268, 0.5]], "relaxed_in": "r²SCAN", "starting_structure": "a calculated one from the Alexandria database"}, "ground_state": {"method": "r²SCAN", "program": "dft", "energy_above_hull_meV_per_atom": 28, "magnetic_order": "none"}, "notes_on_the_results": {"notes": ["The plasma frequency is 5.37 eV along b, 5.29 along c and 5.03 along a, with a root mean square of 5.23. On their own k-mesh, these sums have 0.37 states per eV and atom at the Fermi level.", "The resistivity times λ is 14.1 × 10⁻¹⁶ Ω m² along b, 14.1 along c and 16.3 along a, with a harmonic mean of 14.8."]}, "run_times": {"this_property": ["r²SCAN single point with band energies (7 atoms, 320 k-points, bands at 102 k-points): 17 s on 4 vCPUs (AMD EPYC).", "r²SCAN single point with band energies, 4 runs (7 atoms, 320 k-points): from 7 s (bands at 240 k-points) to 11 s (bands at 616 k-points) on 16 vCPUs (AMD EPYC), summing to 36 s.", "BoltzTraP2, band interpolation and Boltzmann transport, 3 runs (7 atoms): from 11 s (6 bands, 102 irreducible k-points) to 17 s (7 bands, 616 irreducible k-points) on 4 vCPUs (Intel Xeon), summing to 42 s.", "Together these used 14 vCPU-minutes."]}}